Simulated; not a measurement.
{"formula": "CaYCuSi3", "space_group": "Fmmm", "property": "electric field gradients and quadrupole couplings", "method": {"name": "r²SCAN", "program": "dft", "known_error": "In our tests on 74 crystals, 83 quadrupole couplings of various elements lay typically 10% from the measured ones, and within 25% four times in five, though small ones can be far off."}, "notes": ["The gradients are for atoms at rest. Vzz is the tensor's principal value of largest size. A coupling is the size of eQVzz/h, for the isotope's tabulated quadrupole moment Q (Stone, IAEA, INDC(NDS)-0833, 2021). A site's number counts its element's sites in the structure's order."], "caution": "Some of these results are doubtful; see the notes after them.", "structure": {"cell": {"a": 7.98, "b": 8.337, "c": 13.916}, "sites": [["Ca", "8f", 0.25, 0.25, 0.25], ["Y", "8h", 0, 0.2429, 0], ["Cu", "8i", 0, 0, 0.3331], ["Si", "8i", 0, 0, 0.1673], ["Si", "16n", 0.2438, 0, 0.4164]], "relaxed_in": "r²SCAN", "starting_structure": "a calculated one from the Open Quantum Materials Database"}, "values": {"sites": {"Ca": {"Vzz_1e21_V_per_m2": 0.29, "asymmetry": 0.96, "isotope": "43Ca", "quadrupole_coupling_size_MHz": 0.289, "highest_NQR_line_MHz": 0.056}, "Y": {"Vzz_1e21_V_per_m2": -1.13, "asymmetry": 0.21}, "Cu": {"Vzz_1e21_V_per_m2": 3.18, "asymmetry": 0.13, "Vzz_axis": "along b", "isotope": "63Cu", "quadrupole_coupling_size_MHz": 16.9, "highest_NQR_line_MHz": 8.49}, "Si1": {"Vzz_1e21_V_per_m2": 2.26, "asymmetry": 0.16}, "Si2": {"Vzz_1e21_V_per_m2": 1.75, "asymmetry": 0.95}}}, "ground_state": {"method": "r²SCAN", "program": "dft", "energy_above_hull_meV_per_atom": 18, "magnetic_order": "none"}, "notes_on_the_results": {"notes": ["By Löwdin's projections, Cu's d orbitals hold 9.70 electrons, and dxy + dx²−y² − (dxz + dyz)/2 − dz² is −0.08, with z along the axis of Vzz. These counts move charge from anions to cations, so they compare only between sites with like neighbours, and to about 0.03 electron. A positive imbalance makes Vzz more positive, but uneven p orbitals, which aren't counted, often outweigh it.", "At Ca, Y, Si1 and Si2, a coarser mesh of k-points may change the gradient by up to a quarter, or by 0.04 × 10²¹ V/m² where it is small.", "Where the asymmetry is near 1, Vzz's sign and axis say little."]}, "run_times": {"this_property": ["r²SCAN single point with electric field gradients, 2 runs (12 atoms): 8 s (400 k-points) and 13 s (864 k-points) on 16 vCPUs (AMD EPYC).", "r²SCAN single point (12 atoms, 400 k-points): 13 s on 16 vCPUs (AMD EPYC).", "Together these used 9.1 vCPU-minutes."]}}